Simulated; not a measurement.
{"formula": "SrRhPdAs2", "space_group": "I-4m2", "property": "electric field gradients and quadrupole couplings", "method": {"name": "r²SCAN", "program": "dft", "known_error": "In our tests on 74 crystals, 83 quadrupole couplings of various elements lay typically 10% from the measured ones, and within 25% four times in five, though small ones can be far off."}, "notes": ["The gradients are for atoms at rest. Vzz is the tensor's principal value of largest size. A coupling is the size of eQVzz/h, for the isotope's tabulated quadrupole moment Q (Stone, IAEA, INDC(NDS)-0833, 2021)."], "caution": "Some of these results are doubtful; see the notes after them.", "values": {"sites": {"Sr": {"Vzz_1e21_V_per_m2": -1.64, "asymmetry": 0.0, "isotope": "87Sr", "quadrupole_coupling_size_MHz": 12.1, "highest_NQR_line_MHz": 2.01}, "Rh": {"Vzz_1e21_V_per_m2": 2.08, "asymmetry": 0.0}, "Pd": {"Vzz_1e21_V_per_m2": null}, "As": {"Vzz_1e21_V_per_m2": 12.7, "asymmetry": 0.16, "Vzz_axis": "along c (towards a neighbouring As)", "isotope": "75As", "quadrupole_coupling_size_MHz": 95.4, "highest_NQR_line_MHz": 47.9}}}, "structure": {"cell": {"a": 4.333, "c": 10.513}, "sites": [["Sr", "2a", 0, 0, 0], ["Rh", "2c", 0, 0.5, 0.25], ["Pd", "2d", 0, 0.5, 0.75], ["As", "4e", 0, 0, 0.3689]], "relaxed_in": "r²SCAN", "starting_structure": "a calculated one from the Alexandria database"}, "ground_state": {"method": "r²SCAN", "program": "dft", "energy_above_hull_meV_per_atom": 76, "magnetic_order": "none"}, "notes_on_the_results": {"notes": ["In 10²¹ V/m², Vzz comes out as +4.03 (asymmetry 0.00) at Pd. That isn't given as a value, since it's what is left of large parts that cancel, on which our codes have disagreed.", "By Löwdin's projections, As's p orbital along the axis of Vzz holds 1.04 electrons, and the two across it 1.25 each on average. These counts move charge from anions to cations, so they compare only between sites with like neighbours, and to about 0.03 electron. In our tests such counts followed large changes of a gradient, but not always those of about 10%.", "At Sr and Rh, a coarser mesh of k-points may change the gradient by up to a quarter, or by 0.04 × 10²¹ V/m² where it is small."]}, "run_times": {"this_property": ["r²SCAN single point with electric field gradients, 2 runs (5 atoms): 26 s (1,944 k-points) and 48 s (4,000 k-points) on 4 vCPUs (AMD EPYC).", "r²SCAN single point (5 atoms, 864 k-points): 20 s on 4 vCPUs (AMD EPYC).", "Together these used 6.3 vCPU-minutes."]}}